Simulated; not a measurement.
{"formula": "NiHCl4", "space_group": "P-1", "property": "relaxed structure and formation energy", "method": {"name": "r²SCAN+U+rVV10 (U = 2.4 eV on Ni)", "program": "dft", "known_error": "On oxides and halides with a U in our tests, it missed measured formation enthalpies by 0.03 eV per atom and volumes by 2% on average. Its competing phases and elements may have used any of our builds. Put on one zero, their energies agreed within 0.13 meV per atom in nine of ten, but about one magnetic run in fifty ended in another state."}, "notes": ["A learned potential took the relaxation's first steps, and DFT finished it. No distortion of lower symmetry was looked for, except any that an order of spins or orbitals brings, so the crystal may be unstable against one.", "The hull is built from a list of measured and predicted phases of these elements, in the same method. Most of those were relaxed by a learned potential and then loosely by DFT, which in a few left the potential's cell as it was.", "The energies of the metals with a U, and of O₂, F₂ and Cl₂, each have a shift that is fitted to measured formation enthalpies.", "A label such as Cl1 counts that element's sites, in the structure's order.", "The formation energy is relative to Ni's fitted energy, H₂ molecules and Cl₂'s fitted energy.", "Our list of phases has no other structure of this formula, so none was compared.", "Its gap is called direct or indirect in the zone of the magnetic cell, which is twice as large as the crystal's primitive cell and folds its bands.", "In our tests on five chlorides and bromides, the gap in r²SCAN with a U was up to 1.5 eV too narrow.", "r²SCAN+U+rVV10 can choose the wrong magnetic order, or give one to a crystal that really has none."], "caution": "Some of these results are doubtful; see the notes after them.", "structure": {"cell": {"a": 6.272, "b": 6.183, "c": 7.192, "alpha": 108.72, "beta": 100.01, "gamma": 94.22}, "sites": [["Ni", "2i", 0.2341, 0.4381, 0.4052], ["H", "2i", 0.2009, 0.9316, 0.1852], ["Cl", "2i", -0.0019, 0.5848, 0.152], ["Cl", "2i", 0.0889, 0.7724, 0.5747], ["Cl", "2i", 0.2977, 0.0922, 0.1364], ["Cl", "2i", 0.4681, 0.3636, 0.6573]], "relaxed_in": "r²SCAN+U+rVV10 (U = 2.4 eV on Ni)", "before_relaxation": {"source": "a calculated one from the Alexandria database", "space_group": "P-1", "cell": {"a": 5.92, "b": 6.036, "c": 8.78, "alpha": 108.82, "beta": 98.82, "gamma": 96.4}, "sites": [["Ni", "2i", 0.226, 0.4528, 0.4004], ["H", "2i", 0.2176, 0.8791, 0.1957], ["Cl", "2i", 0.0622, 0.5575, 0.1986], ["Cl", "2i", 0.1011, 0.767, 0.6031], ["Cl", "2i", 0.3105, 0.0679, 0.1648], ["Cl", "2i", 0.432, 0.3433, 0.5938]]}}, "values": {"formation_energy_eV_per_atom": -0.633, "energy_above_hull_meV_per_atom": 78, "band_gap_eV": 2.01, "gap_is_direct": false, "least_direct_gap_eV": 2.06, "density_g_per_cm3": 2.6, "volume_Å3_per_atom": 21.47, "magnetic_order": "antiferromagnetic", "kind_of_order_is_decided_in_this_method": true, "net_moment_μB_per_formula_unit": 0.0, "dimensions_of_bonding": 2, "is_polar": false, "nearest_neighbours_Å": {"H–Cl": 1.3, "Cl–Cl": 2.11, "Ni–Cl": 2.32}, "neighbours": {"Ni": "6 Cl at 2.32 to 2.58 Å [NiCl₆ octahedron, uneven bonds, angles 69 to 105°]", "H": "1 Cl at 1.30 Å, facing 1 Cl at 2.33 Å (Cl–H···Cl 160°)", "Cl1": "1 Cl at 2.11 Å and 1 Ni at 2.58 Å (Cl–Cl–Ni 116°)", "Cl2": "2 Ni at 2.37 and 2.38 Å (94° apart)", "Cl3": "1 H at 1.30 Å and 1 Ni at 2.49 Å", "Cl4": "2 Ni at 2.32 and 2.35 Å (90° apart)"}, "shortest_distances_of_other_pairs_Å": {"Ni–Ni": 3.31}, "lowest_mixture_of_other_formulas": [{"formula": "NiCl2", "space_group": "R-3m", "share_of_atoms": 0.5, "formation_energy_eV_per_atom": -1.039, "structure_is_from": "the Materials Project"}, {"formula": "HCl", "space_group": "Cmc2_1", "share_of_atoms": 0.333, "formation_energy_eV_per_atom": -0.576, "structure_is_from": "the Materials Project"}, {"formula": "Cl2", "share_of_atoms": 0.167}], "energy_above_that_mixture_meV_per_atom": 78}, "notes_on_the_results": {"notes": ["The crystal's relaxation moved far from the starting structure.", "Through its 6 Cl, Ni shares edges with 2 Ni.", "The strongest bonds, judged by their lengths, form layers, and the shortest contact between those is H–Cl at 2.33 Å. Between atoms other than H it is Cl–Cl at 3.51 Å.", "Occupations of the d shells' natural orbitals, out of 1 for each spin, with U = 2.4 eV on Ni: Ni, majority 1.00 × 5 and minority 1.00 × 3, 0.20, 0.15."]}, "run_times": {"relaxation_and_ground_state": ["The learned potential PET-OMat, first guess at the structure, which DFT may not use (12 atoms): 11 s on 4 vCPUs (Intel Xeon).", "r²SCAN+U+rVV10 single point, 46 runs: from 5 s (12 atoms, 84 k-points, light settings) to 31 s (24 atoms, 48 k-points, spin-polarised, light settings) on 16 vCPUs, summing to 14 min.", "r²SCAN+U+rVV10 search for the lowest filling of the orbitals (12 atoms, 12 k-points, spin-polarised, light settings): 47 s on 4 vCPUs (Intel Xeon).", "r²SCAN+U+rVV10 relaxation, 12 runs (spin-polarised): from 33 s (24 atoms, 108 k-points, 5 steps) to 4.6 min (24 atoms, 6×6×6 k-mesh, 5 steps) on 16 vCPUs, summing to 21 min.", "r²SCAN+U+rVV10 single point with band energies, 2 runs (24 atoms, 108 k-points, spin-polarised): 67 s (bands at 69 k-points) and 95 s (bands at 54 k-points) on 16 vCPUs (Intel Xeon).", "Together these used 10 vCPU-hours."]}}